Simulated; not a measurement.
{"formula": "CdZn7Se8", "space_group": "F-43m", "property": "band gap's change with temperature", "method": {"name": "the non-adiabatic theory of Allen, Heine and Cardona, with r²SCAN's electrons and harmonic phonons from displaced atoms in a supercell, and a learned potential's thermal expansion", "program": "VASP 6.6.1, with our DFT code for the Born charges, the electronic permittivity and the expansion's effect on the gap; UPET 0.3.1 for the learned potentials; phonopy 4.13.0 to test the phonons; and our own scripts for the force constants, the longest polar waves, Fröhlich's estimate and the expansion", "known_error": "In our tests on tetrahedral group IV, III–V and II–VI semiconductors, 12 slopes near 300 K were typically 12% off measurement, mostly too gentle, and 15 zero-point shifts 40% off (most against the values in Miglio et al., arXiv:2011.12765), mostly too large in size, but other crystals may err far more: in LiH the method missed nearly all of the gap's measured fall from 0 to 300 K."}, "notes": ["Each shift, and each change of the cell, is from the static crystal, whose atoms are at rest. A band edge's shift is positive upward in energy. The edges' wave vectors are the ground state's, and a real or warm crystal may order its valleys otherwise. Excitons, spin–orbit coupling and the phonons' anharmonicity are left out.", "The thermal expansion is by the quasi-harmonic approximation to first order, in the learned potential PET-OMAD, on a structure that the potential relaxed and DFT didn't. Its strains are put on the cell that is given, and DFT gives their effect on the gap.", "Such potentials' expansions are typically 10 to 20% off measurement, and sometimes far more.", "The phonons were calculated in one supercell, of 64 atoms and with one wave vector for its electrons, and interpolated to a mesh of 10×10×10, with a correction for longer polar waves.", "The interpolation has the atoms' dipoles but not their quadrupoles, which overstates the piezoelectric coupling to sound, and can steepen the gap's fall by a few hundredths of a meV/K.", "Fröhlich's binding, αħω, is what the field of the polar phonons alone would give a carrier at its band edge, and is only for comparison. Its mass is the square of the mean of √m over directions and over the edge's bands, a polar phonon's energy from the edge.", "The gap at 300 K is the ground state's gap plus the shift, so it has that gap's error.", "The remaining notes are on the crystal's structure and ground state.", "The gap in r²SCAN is typically 20 to 30% too narrow, by our tests."], "values": {"slope_at_300_K_meV_per_K": -0.37, "zero_point_shift_meV": -77, "shift_at_300_K_meV": -155, "change_from_0_to_300_K_meV": -78, "band_gap_at_300_K_in_r²SCAN_eV": 1.52, "by_vibrations_at_a_fixed_lattice": {"slope_at_300_K_meV_per_K": -0.3, "zero_point_shift_meV": -62, "shift_at_300_K_meV": -127}, "by_thermal_expansion": {"slope_at_300_K_meV_per_K": -0.07, "zero_point_shift_meV": -15, "shift_at_300_K_meV": -27}, "valence_edge_at_a_fixed_lattice": {"slope_at_300_K_meV_per_K": 0.16, "zero_point_shift_meV": 37, "shift_at_300_K_meV": 71}, "conduction_edge_at_a_fixed_lattice": {"slope_at_300_K_meV_per_K": -0.14, "zero_point_shift_meV": -25, "shift_at_300_K_meV": -57}, "frohlich_coupling": {"hole": 0.93, "electron": 0.39}, "frohlich_binding_meV": {"hole": 28, "electron": 11}, "frohlich_mass_m_e": {"hole": 0.7, "electron": 0.12}, "mean_electronic_permittivity": 6.4, "mean_static_permittivity": 9.7, "mean_polar_phonon_meV": 30, "mean_phonon_meV": 18, "rms_displacement_along_one_axis_pm": {"Zn": {"0 K": 4.9, "300 K": 11.4}, "Se": {"0 K": 4.2, "300 K": 9.8}, "Cd": {"0 K": 4.5, "300 K": 12.4}}, "volume_change_in_a_learned_potential_percent": {"0 K": 0.4, "300 K": 0.72}}, "structure": {"cell": {"a": 11.452}, "sites": [["Cd", "4a", 0, 0, 0], ["Zn", "4b", 0.5, 0.5, 0.5], ["Zn", "24g", 0.0007, 0.25, 0.25], ["Se", "16e", 0.3749, 0.3749, 0.3749], ["Se", "16e", 0.8692, 0.8692, 0.8692]], "relaxed_in": "r²SCAN", "starting_structure": "an ordered model of a disordered alloy, made by putting other elements into a structure from the Materials Project or the Crystallography Open Database and relaxing it with the learned potential PET-OMat"}, "ground_state": {"method": "r²SCAN", "program": "our DFT code", "energy_above_hull_meV_per_atom": 12, "band_gap_eV": 1.68, "magnetic_order": "none"}, "notes_on_the_results": {"notes": ["A second learned potential, PET-MAD, gives its own expansion, likewise of a structure that it relaxed, which moves the gap by −16 meV at 0 K and −34 meV at 300 K, with a slope of −0.097 meV/K.", "Halving that mesh moves the shifts at 0 and 300 K by 18 and 14 meV, and the slope by 0.02 meV/K.", "In VASP's runs for the vibrations, the gap between the wave vectors of the ground state's edges is 1.67 eV before any shift."]}, "run_times": {"this_property": ["Our DFT code, r²SCAN single point, 8 runs (16 atoms): from 14 s to 21 s (both of those: 5×5×5 k-mesh) on 4 vCPUs (AMD EPYC), summing to 2.4 min.", "Our DFT code, r²SCAN DFPT permittivity and Born charges with their ground state (16 atoms, 4×4×4 k-mesh, 4×4×4 k-mesh for the density and further k-points of its own for the field's response): 30 s on 16 vCPUs (AMD EPYC).", "The learned potential PET-OMAD, relaxation, and quasi-harmonic phonons in supercells (16-atom unit cell): 68 s on 4 vCPUs (AMD EPYC).", "Our DFT code, r²SCAN single point with band energies, 7 runs (16 atoms, 3×3×3 k-mesh, bands at 8 k-points): 10 to 17 s each on 4 vCPUs (AMD EPYC), summing to 98 s.", "The learned potential PET-MAD, relaxation, and quasi-harmonic phonons in supercells (16-atom unit cell): 76 s on 4 vCPUs (AMD EPYC)."]}}